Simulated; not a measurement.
{"material": "amorphous Lu₀.₆Ga₀.₄O₁.₅ on 4H-SiC", "family": "amorphous insulators on GaN and silicon carbide", "design": {"channel": "4H-SiC", "host": "Lu", "guest": "Ga", "share": 0.4, "nitrogen": 0}, "what": "one periodic stack of amorphous Lu₀.₆Ga₀.₄O₁.₅ and 4H-SiC(0001), with two interfaces", "formula": "Ga16Lu24C120H24O72Si120", "method": "Quenched from the melt with the learned potential PET-MAD, and partly relaxed in r²SCAN with the channel's inner planes held. The barriers use this stack's line-up, HSE06 edges for the channel, and dielectric-dependent PBE0 edges for the vibrating glass. The channel is two mirrored halves, whose backs are capped with hydrogen and face each other across a gap.", "check_against_measurements": {"summary": "Barriers for holes were compared with 18 photoemission values from three groups, mostly of simple oxides on GaN. A change of insulator within one group's values was 0.63 eV off, against 1.03 eV for predicting no change, but among the metal oxides alone it was hardly better than predicting no change. Barriers for electrons failed the same check (1.6 eV off, no better than no change), and oxynitrides, the interface's own dipole and the other properties are unchecked.", "properties": {"barrier for holes": {"bar": "missed, with an error in a change of 0.63 eV, where 0.5 was allowed and predicting no change gives 1.03", "least_change_taken_as_resolved": "0.65 eV"}}, "failed": {"barrier for electrons": "an error in a change of 1.63 eV, against a bar of 0.50 and 1.60 for predicting no change"}}, "known_limit": "Against 12 measured cases on GaN and SiC, ten of this method's conduction edges were within about 0.8 eV, as often high as low. MgO's was about 3 eV too low, and that of an oxide of Al and Ti 1.5 eV too high. So a change in the barrier for electrons between insulators was no better than predicting none.", "caveats": ["By our own rule, a cell is partly crystallised if its cations' strongest Bragg peak is over half a perfect crystal's. Glassy ones have 0.15 to 0.4 of it, and some lie between.", "The hybrid's gaps of these glasses can miss those of real films by about 2 eV either way. Silica's is 9.9 eV against a measured 8.9 (Afanas'ev and Stesmans, 2000), and MgO's barriers on GaN are 2.3 eV for holes and 0.1 for electrons, against a measured 1.2 and 2.8 (Supardan and colleagues, 2019)."], "quench_ps": 13.8, "partly_crystallised": false, "strongest_bragg_peak_of_the_cations": 0.233, "barriers_ev": {"electrons": -0.07, "holes": 2.282}, "r2scan_gap_at_one_k_point_ev": 2.631, "largest_force_left_ev_angstrom": 0.079, "structure_from_learned_potential": {"lattice_angstrom": [[9.228, 5.328, 0.0], [-9.228, 5.328, 0.0], [0.0, 0.0, 44.294]], "sites_fractional": [["Si", 0.9996, 0.5014, 0.6184], ["Si", 0.1574, 0.8303, 0.619], ["Si", 0.9966, 0.0002, 0.6195], ["Si", 0.1639, 0.3353, 0.6191], ["Si", 0.3286, 0.6759, 0.6174], ["Si", 0.3349, 0.1655, 0.6195], ["Si", 0.4962, 0.5025, 0.6189], ["Si", 0.6607, 0.8331, 0.6183], ["Si", 0.5018, 0.0039, 0.6174], ["Si", 0.6684, 0.333, 0.6188], ["Si", 0.8268, 0.6677, 0.6196], ["Si", 0.8354, 0.1678, 0.6175], ["C", 0.1606, 0.6678, 0.6035], ["C", 0.3294, 0.9973, 0.605], ["C", 0.1664, 0.168, 0.606], ["C", 0.3298, 0.5037, 0.6054], ["C", 0.4987, 0.8364, 0.6034], ["C", 0.4999, 0.3349, 0.6054], ["C", 0.6627, 0.667, 0.6045], ["C", 0.8311, 0.9985, 0.6045], ["C", 0.6683, 0.1689, 0.6036], ["C", 0.8327, 0.5028, 0.6054], ["C", 0.9942, 0.8335, 0.605], ["C", 0.0007, 0.3362, 0.6041], ["Si", 0.1654, 0.6669, 0.5614], ["Si", 0.3323, 0.9993, 0.5621], ["Si", 0.1666, 0.1668, 0.5624], ["Si", 0.3326, 0.5005, 0.5621], ["Si", 0.5, 0.834, 0.5613], ["Si", 0.5, 0.3336, 0.5623], ["Si", 0.6662, 0.6666, 0.5619], ["Si", 0.8329, 0.9993, 0.5619], ["Si", 0.6669, 0.1671, 0.5615], ["Si", 0.8333, 0.5007, 0.5622], ["Si", 0.9988, 0.8333, 0.5621], ["Si", 0.0004, 0.3341, 0.5616], ["C", 0.1667, 0.5, 0.5478], ["C", 0.3333, 0.8333, 0.5478], ["C", 0.1667, 1.0, 0.5478], ["C", 0.3333, 0.3333, 0.5478], ["C", 0.5, 0.6667, 0.5478], ["C", 0.5, 0.1667, 0.5478], ["C", 0.6667, 0.5, 0.5478], ["C", 0.8333, 0.8333, 0.5478], ["C", 0.6667, 1.0, 0.5478], ["C", 0.8333, 0.3333, 0.5478], ["C", 0.0, 0.6667, 0.5478], ["C", 0.0, 0.1667, 0.5478], ["Si", 0.1667, 0.5, 0.505], ["Si", 0.3333, 0.8333, 0.505], ["Si", 0.1667, 1.0, 0.505], ["Si", 0.3333, 0.3333, 0.505], ["Si", 0.5, 0.6667, 0.505], ["Si", 0.5, 0.1667, 0.505], ["Si", 0.6667, 0.5, 0.505], ["Si", 0.8333, 0.8333, 0.505], ["Si", 0.6667, 1.0, 0.505], ["Si", 0.8333, 0.3333, 0.505], ["Si", 0.0, 0.6667, 0.505], ["Si", 0.0, 0.1667, 0.505], ["C", 0.1667, 0.6667, 0.4908], ["C", 0.3333, 0.0, 0.4908], ["C", 0.1667, 0.1667, 0.4908], ["C", 0.3333, 0.5, 0.4908], ["C", 0.5, 0.8333, 0.4908], ["C", 0.5, 0.3333, 0.4908], ["C", 0.6667, 0.6667, 0.4908], ["C", 0.8333, 0.0, 0.4908], ["C", 0.6667, 0.1667, 0.4908], ["C", 0.8333, 0.5, 0.4908], ["C", 0.0, 0.8333, 0.4908], ["C", 0.0, 0.3333, 0.4908], ["Si", 0.1667, 0.6667, 0.4481], ["Si", 0.3333, 0.0, 0.4481], ["Si", 0.1667, 0.1667, 0.4481], ["Si", 0.3333, 0.5, 0.4481], ["Si", 0.5, 0.8333, 0.4481], ["Si", 0.5, 0.3333, 0.4481], ["Si", 0.6667, 0.6667, 0.4481], ["Si", 0.8333, 0.0, 0.4481], ["Si", 0.6667, 0.1667, 0.4481], ["Si", 0.8333, 0.5, 0.4481], ["Si", 0.0, 0.8333, 0.4481], ["Si", 0.0, 0.3333, 0.4481], ["C", 1.0, 0.5, 0.4341], ["C", 0.1667, 0.8333, 0.4341], ["C", 0.0, 0.0, 0.4341], ["C", 0.1667, 0.3333, 0.4341], ["C", 0.3333, 0.6667, 0.4341], ["C", 0.3333, 0.1667, 0.4341], ["C", 0.5, 0.5, 0.4341], ["C", 0.6667, 0.8333, 0.4341], ["C", 0.5, 1.0, 0.4341], ["C", 0.6667, 0.3333, 0.4341], ["C", 0.8333, 0.6667, 0.4341], ["C", 0.8333, 0.1667, 0.4341], ["Si", 1.0, 0.5, 0.3913], ["Si", 0.1667, 0.8333, 0.3913], ["Si", 0.0, 0.0, 0.3913], ["Si", 0.1667, 0.3333, 0.3913], ["Si", 0.3333, 0.6667, 0.3913], ["Si", 0.3333, 0.1667, 0.3913], ["Si", 0.5, 0.5, 0.3913], ["Si", 0.6667, 0.8333, 0.3913], ["Si", 0.5, 1.0, 0.3913], ["Si", 0.6667, 0.3333, 0.3913], ["Si", 0.8333, 0.6667, 0.3913], ["Si", 0.8333, 0.1667, 0.3913], ["C", 0.1667, 0.6667, 0.3771], ["C", 0.3333, 0.0, 0.3771], ["C", 0.1667, 0.1667, 0.3771], ["C", 0.3333, 0.5, 0.3771], ["C", 0.5, 0.8333, 0.3771], ["C", 0.5, 0.3333, 0.3771], ["C", 0.6667, 0.6667, 0.3771], ["C", 0.8333, 0.0, 0.3771], ["C", 0.6667, 0.1667, 0.3771], ["C", 0.8333, 0.5, 0.3771], ["C", 0.0, 0.8333, 0.3771], ["C", 0.0, 0.3333, 0.3771], ["H", 0.1667, 0.6667, 0.3529], ["H", 0.3333, 0.0, 0.3529], ["H", 0.1667, 0.1667, 0.3529], ["H", 0.3333, 0.5, 0.3529], ["H", 0.5, 0.8333, 0.3529], ["H", 0.5, 0.3333, 0.3529], ["H", 0.6667, 0.6667, 0.3529], ["H", 0.8333, 0.0, 0.3529], ["H", 0.6667, 0.1667, 0.3529], ["H", 0.8333, 0.5, 0.3529], ["H", 0.0, 0.8333, 0.3529], ["H", 0.0, 0.3333, 0.3529], ["Si", 0.9957, 0.4964, 0.0004], ["Si", 0.1664, 0.831, 0.0001], ["Si", 0.9995, 0.0008, 0.0014], ["Si", 0.167, 0.3339, 0.9986], ["Si", 0.333, 0.669, 0.9992], ["Si", 0.3298, 0.1645, 0.9997], ["Si", 0.5052, 0.5011, 0.0001], ["Si", 0.6621, 0.8316, 0.0008], ["Si", 0.5018, 0.0028, 0.0003], ["Si", 0.6666, 0.3313, 0.0012], ["Si", 0.8353, 0.6697, 0.0007], ["Si", 0.8328, 0.1669, 0.0004], ["C", 0.1644, 0.6637, 0.0139], ["C", 0.3319, 0.999, 0.0139], ["C", 0.1656, 0.1675, 0.0145], ["C", 0.3363, 0.5022, 0.0127], ["C", 0.4973, 0.8331, 0.0144], ["C", 0.4988, 0.3315, 0.014], ["C", 0.6673, 0.6676, 0.0146], ["C", 0.8313, 0.9993, 0.0144], ["C", 0.6682, 0.1675, 0.015], ["C", 0.8323, 0.5003, 0.0146], ["C", 0.002, 0.8347, 0.0143], ["C", 0.9997, 0.3326, 0.0138], ["Si", 0.1664, 0.6661, 0.0568], ["Si", 0.3328, 0.9998, 0.0567], ["Si", 0.1666, 0.167, 0.0569], ["Si", 0.334, 0.5006, 0.0562], ["Si", 0.4991, 0.8329, 0.0569], ["Si", 0.4995, 0.3329, 0.0568], ["Si", 0.6665, 0.6666, 0.0571], ["Si", 0.833, 0.0001, 0.0571], ["Si", 0.6671, 0.1669, 0.0572], ["Si", 0.8332, 0.5, 0.0571], ["Si", 0.0006, 0.8336, 0.057], ["Si", 0.0, 0.3331, 0.0567], ["C", 0.1667, 0.5, 0.0709], ["C", 0.3333, 0.8333, 0.0709], ["C", 0.1667, 1.0, 0.0709], ["C", 0.3333, 0.3333, 0.0709], ["C", 0.5, 0.6667, 0.0709], ["C", 0.5, 0.1667, 0.0709], ["C", 0.6667, 0.5, 0.0709], ["C", 0.8333, 0.8333, 0.0709], ["C", 0.6667, 1.0, 0.0709], ["C", 0.8333, 0.3333, 0.0709], ["C", 0.0, 0.6667, 0.0709], ["C", 0.0, 0.1667, 0.0709], ["Si", 0.1667, 0.5, 0.1137], ["Si", 0.3333, 0.8333, 0.1137], ["Si", 0.1667, 1.0, 0.1137], ["Si", 0.3333, 0.3333, 0.1137], ["Si", 0.5, 0.6667, 0.1137], ["Si", 0.5, 0.1667, 0.1137], ["Si", 0.6667, 0.5, 0.1137], ["Si", 0.8333, 0.8333, 0.1137], ["Si", 0.6667, 1.0, 0.1137], ["Si", 0.8333, 0.3333, 0.1137], ["Si", 0.0, 0.6667, 0.1137], ["Si", 0.0, 0.1667, 0.1137], ["C", 0.1667, 0.6667, 0.1279], ["C", 0.3333, 0.0, 0.1279], ["C", 0.1667, 0.1667, 0.1279], ["C", 0.3333, 0.5, 0.1279], ["C", 0.5, 0.8333, 0.1279], ["C", 0.5, 0.3333, 0.1279], ["C", 0.6667, 0.6667, 0.1279], ["C", 0.8333, 0.0, 0.1279], ["C", 0.6667, 0.1667, 0.1279], ["C", 0.8333, 0.5, 0.1279], ["C", 0.0, 0.8333, 0.1279], ["C", 0.0, 0.3333, 0.1279], ["Si", 0.1667, 0.6667, 0.1705], ["Si", 0.3333, 0.0, 0.1705], ["Si", 0.1667, 0.1667, 0.1705], ["Si", 0.3333, 0.5, 0.1705], ["Si", 0.5, 0.8333, 0.1705], ["Si", 0.5, 0.3333, 0.1705], ["Si", 0.6667, 0.6667, 0.1705], ["Si", 0.8333, 0.0, 0.1705], ["Si", 0.6667, 0.1667, 0.1705], ["Si", 0.8333, 0.5, 0.1705], ["Si", 0.0, 0.8333, 0.1705], ["Si", 0.0, 0.3333, 0.1705], ["C", 1.0, 0.5, 0.1846], ["C", 0.1667, 0.8333, 0.1846], ["C", 0.0, 0.0, 0.1846], ["C", 0.1667, 0.3333, 0.1846], ["C", 0.3333, 0.6667, 0.1846], ["C", 0.3333, 0.1667, 0.1846], ["C", 0.5, 0.5, 0.1846], ["C", 0.6667, 0.8333, 0.1846], ["C", 0.5, 1.0, 0.1846], ["C", 0.6667, 0.3333, 0.1846], ["C", 0.8333, 0.6667, 0.1846], ["C", 0.8333, 0.1667, 0.1846], ["Si", 1.0, 0.5, 0.2274], ["Si", 0.1667, 0.8333, 0.2274], ["Si", 0.0, 0.0, 0.2274], ["Si", 0.1667, 0.3333, 0.2274], ["Si", 0.3333, 0.6667, 0.2274], ["Si", 0.3333, 0.1667, 0.2274], ["Si", 0.5, 0.5, 0.2274], ["Si", 0.6667, 0.8333, 0.2274], ["Si", 0.5, 1.0, 0.2274], ["Si", 0.6667, 0.3333, 0.2274], ["Si", 0.8333, 0.6667, 0.2274], ["Si", 0.8333, 0.1667, 0.2274], ["C", 0.1667, 0.6667, 0.2416], ["C", 0.3333, 0.0, 0.2416], ["C", 0.1667, 0.1667, 0.2416], ["C", 0.3333, 0.5, 0.2416], ["C", 0.5, 0.8333, 0.2416], ["C", 0.5, 0.3333, 0.2416], ["C", 0.6667, 0.6667, 0.2416], ["C", 0.8333, 0.0, 0.2416], ["C", 0.6667, 0.1667, 0.2416], ["C", 0.8333, 0.5, 0.2416], ["C", 0.0, 0.8333, 0.2416], ["C", 0.0, 0.3333, 0.2416], ["H", 0.1667, 0.6667, 0.2658], ["H", 0.3333, 0.0, 0.2658], ["H", 0.1667, 0.1667, 0.2658], ["H", 0.3333, 0.5, 0.2658], ["H", 0.5, 0.8333, 0.2658], ["H", 0.5, 0.3333, 0.2658], ["H", 0.6667, 0.6667, 0.2658], ["H", 0.8333, 0.0, 0.2658], ["H", 0.6667, 0.1667, 0.2658], ["H", 0.8333, 0.5, 0.2658], ["H", 0.0, 0.8333, 0.2658], ["H", 0.0, 0.3333, 0.2658], ["O", 0.77, 0.5134, 0.7162], ["O", 0.7741, 0.4836, 0.9112], ["Ga", 0.4646, 0.0421, 0.7965], ["Ga", 0.1899, 0.6206, 0.7467], ["O", 0.8507, 0.1725, 0.6536], ["Ga", 0.6885, 0.9834, 0.8793], ["O", 0.1753, 0.3381, 0.9624], ["Lu", 0.5972, 0.863, 0.7416], ["O", 0.3501, 0.4805, 0.8948], ["O", 0.2905, 0.3636, 0.7909], ["O", 0.5339, 0.432, 0.7523], ["Lu", 0.6963, 0.1467, 0.6844], ["O", 0.343, 0.6291, 0.8451], ["O", 0.0069, 0.5046, 0.6563], ["O", 0.8104, 0.267, 0.7751], ["O", 0.9899, 0.492, 0.9627], ["O", 0.995, 0.9994, 0.6571], ["O", 0.5864, 0.9758, 0.7798], ["O", 0.5135, 0.0161, 0.9645], ["Lu", 0.5002, 0.396, 0.8011], ["O", 0.2289, 0.5222, 0.7069], ["O", 0.0753, 0.6501, 0.7774], ["O", 0.5771, 0.1327, 0.8299], ["O", 0.1833, 0.1709, 0.9042], ["O", 0.378, 0.6628, 0.7583], ["Ga", 0.3991, 0.1935, 0.7331], ["O", 0.0108, 0.8214, 0.9011], ["Ga", 0.1064, 0.8711, 0.738], ["Ga", 0.1707, 0.8224, 0.8827], ["Lu", 0.7557, 0.1107, 0.8133], ["O", 0.6544, 0.6488, 0.8634], ["O", 0.463, 0.2988, 0.9005], ["O", 0.8169, 0.6683, 0.6573], ["Ga", 0.7117, 0.7555, 0.8273], ["O", 0.8322, 0.9986, 0.9083], ["O", 0.1137, 0.2071, 0.7266], ["O", 0.4177, 0.2791, 0.8415], ["Lu", 0.3293, 0.9099, 0.6835], ["Lu", 0.6946, 0.342, 0.7493], ["O", 0.6584, 0.8369, 0.9638], ["O", 0.3212, 0.8568, 0.7998], ["Lu", 0.8129, 0.8703, 0.6875], ["Lu", 0.7894, 0.2884, 0.9265], ["O", 0.9736, 0.1397, 0.7936], ["Ga", 0.3282, 0.3147, 0.8726], ["Ga", 0.1436, 0.6431, 0.9449], ["O", 0.3411, 0.1594, 0.6563], ["O", 0.493, 0.5103, 0.656], ["Ga", 0.8213, 0.9865, 0.9483], ["Lu", 0.7322, 0.6477, 0.7516], ["Ga", 0.478, 0.6451, 0.8742], ["Lu", 0.4389, 0.7429, 0.8048], ["Lu", 0.4566, 0.1309, 0.8716], ["Lu", 0.4399, 0.8816, 0.9282], ["Lu", 0.1788, 0.1646, 0.6841], ["Lu", 0.8474, 0.6459, 0.8789], ["Ga", 0.123, 0.3156, 0.8109], ["O", 0.8304, 0.1597, 0.9627], ["Lu", 0.0057, 0.1836, 0.8869], ["O", 0.9342, 0.8032, 0.7176], ["Ga", 0.6966, 0.5065, 0.9462], ["O", 0.6245, 0.699, 0.715], ["O", 0.1623, 0.8185, 0.9624], ["O", 0.4651, 0.8543, 0.7063], ["O", 0.7908, 0.8701, 0.7656], ["O", 0.6352, 0.876, 0.8334], ["O", 0.1612, 0.3088, 0.852], ["O", 0.5126, 0.0167, 0.6542], ["O", 0.3244, 0.6825, 0.9616], ["O", 0.3155, 0.1606, 0.963], ["O", 0.2503, 0.0257, 0.7157], ["Ga", 0.9522, 0.9583, 0.7887], ["O", 0.9886, 0.9957, 0.9639], ["O", 0.6759, 0.3369, 0.9639], ["O", 0.0301, 0.6519, 0.8548], ["O", 0.3231, 0.7034, 0.6533], ["O", 0.2498, 0.9475, 0.8507], ["O", 0.4623, 0.1842, 0.7727], ["O", 0.1375, 0.816, 0.6561], ["O", 0.9093, 0.8356, 0.823], ["O", 0.7776, 0.4983, 0.7856], ["O", 0.3749, 0.3234, 0.7079], ["O", 0.9808, 0.3584, 0.8997], ["Lu", 0.1282, 0.5117, 0.8662], ["O", 0.0141, 0.4058, 0.8222], ["Lu", 0.5838, 0.4146, 0.6854], ["Lu", 0.9589, 0.6401, 0.6875], ["O", 0.6473, 0.8238, 0.6553], ["O", 0.5263, 0.4984, 0.9623], ["O", 0.9016, 0.3279, 0.708], ["O", 0.5596, 0.2089, 0.7123], ["O", 0.6244, 0.1011, 0.8996], ["Lu", 0.4443, 0.6606, 0.6837], ["Ga", 0.0644, 0.4042, 0.6828], ["Ga", 0.9461, 0.4619, 0.789], ["O", 0.2002, 0.6809, 0.9052], ["O", 0.0939, 0.4239, 0.7611], ["O", 0.5876, 0.6315, 0.7985], ["O", 0.8352, 0.6709, 0.964], ["O", 0.538, 0.8131, 0.8946], ["O", 0.1521, 0.7367, 0.7196], ["Lu", 0.2962, 0.4174, 0.7437], ["O", 0.7729, 0.0256, 0.7136], ["Lu", 0.3426, 0.3473, 0.9348], ["O", 0.6773, 0.3291, 0.6558], ["Lu", 0.9326, 0.2041, 0.7435], ["Lu", 0.1138, 0.8065, 0.8149], ["Lu", 0.1531, 0.9916, 0.9327], ["O", 0.1562, 0.3312, 0.6573], ["O", 0.106, 0.9385, 0.7759], ["O", 0.8394, 0.1117, 0.8555], ["O", 0.3187, 0.9687, 0.9082]]}, "structure_after_r2scan": {"lattice_angstrom": [[9.228, 5.328, 0.0], [-9.228, 5.328, 0.0], [0.0, 0.0, 44.294]], "sites_fractional": [["Si", 0.0005, 0.4991, 0.6183], ["Si", 0.1602, 0.83, 0.6185], ["Si", 0.9979, 0.9994, 0.6193], ["Si", 0.165, 0.3327, 0.619], ["Si", 0.3301, 0.6744, 0.6175], ["Si", 0.3354, 0.1624, 0.6191], ["Si", 0.4976, 0.5008, 0.6188], ["Si", 0.6619, 0.8319, 0.6183], ["Si", 0.5032, 0.0028, 0.6167], ["Si", 0.668, 0.3323, 0.6192], ["Si", 0.8291, 0.6662, 0.6194], ["Si", 0.8366, 0.1689, 0.618], ["C", 0.1619, 0.6662, 0.6036], ["C", 0.331, 0.9958, 0.6043], ["C", 0.1673, 0.1665, 0.6056], ["C", 0.3308, 0.5023, 0.6056], ["C", 0.4998, 0.8348, 0.6033], ["C", 0.4998, 0.3334, 0.6053], ["C", 0.6645, 0.666, 0.6045], ["C", 0.8319, 0.9989, 0.6049], ["C", 0.6696, 0.1689, 0.6037], ["C", 0.8339, 0.5014, 0.6054], ["C", 0.9961, 0.8329, 0.6049], ["C", 0.0019, 0.3348, 0.604], ["Si", 0.1656, 0.6665, 0.5615], ["Si", 0.3325, 0.9988, 0.5618], ["Si", 0.1667, 0.1666, 0.5624], ["Si", 0.3327, 0.5003, 0.5623], ["Si", 0.5002, 0.8336, 0.5614], ["Si", 0.5, 0.3333, 0.5624], ["Si", 0.6665, 0.6665, 0.562], ["Si", 0.8329, 0.9994, 0.5621], ["Si", 0.6674, 0.1672, 0.5616], ["Si", 0.8335, 0.5004, 0.5623], ["Si", 0.999, 0.8331, 0.5621], ["Si", 0.0006, 0.3338, 0.5617], ["C", 0.1667, 0.5, 0.5478], ["C", 0.3333, 0.8333, 0.5478], ["C", 0.1667, 1.0, 0.5478], ["C", 0.3333, 0.3333, 0.5478], ["C", 0.5, 0.6667, 0.5478], ["C", 0.5, 0.1667, 0.5478], ["C", 0.6667, 0.5, 0.5478], ["C", 0.8333, 0.8333, 0.5478], ["C", 0.6667, 1.0, 0.5478], ["C", 0.8333, 0.3333, 0.5478], ["C", 0.0, 0.6667, 0.5478], ["C", 0.0, 0.1667, 0.5478], ["Si", 0.1667, 0.5, 0.505], ["Si", 0.3333, 0.8333, 0.505], ["Si", 0.1667, 1.0, 0.505], ["Si", 0.3333, 0.3333, 0.505], ["Si", 0.5, 0.6667, 0.505], ["Si", 0.5, 0.1667, 0.505], ["Si", 0.6667, 0.5, 0.505], ["Si", 0.8333, 0.8333, 0.505], ["Si", 0.6667, 1.0, 0.505], ["Si", 0.8333, 0.3333, 0.505], ["Si", 0.0, 0.6667, 0.505], ["Si", 0.0, 0.1667, 0.505], ["C", 0.1667, 0.6667, 0.4908], ["C", 0.3333, 0.0, 0.4908], ["C", 0.1667, 0.1667, 0.4908], ["C", 0.3333, 0.5, 0.4908], ["C", 0.5, 0.8333, 0.4908], ["C", 0.5, 0.3333, 0.4908], ["C", 0.6667, 0.6667, 0.4908], ["C", 0.8333, 0.0, 0.4908], ["C", 0.6667, 0.1667, 0.4908], ["C", 0.8333, 0.5, 0.4908], ["C", 0.0, 0.8333, 0.4908], ["C", 0.0, 0.3333, 0.4908], ["Si", 0.1667, 0.6667, 0.4481], ["Si", 0.3333, 0.0, 0.4481], ["Si", 0.1667, 0.1667, 0.4481], ["Si", 0.3333, 0.5, 0.4481], ["Si", 0.5, 0.8333, 0.4481], ["Si", 0.5, 0.3333, 0.4481], ["Si", 0.6667, 0.6667, 0.4481], ["Si", 0.8333, 0.0, 0.4481], ["Si", 0.6667, 0.1667, 0.4481], ["Si", 0.8333, 0.5, 0.4481], ["Si", 0.0, 0.8333, 0.4481], ["Si", 0.0, 0.3333, 0.4481], ["C", 1.0, 0.5, 0.4341], ["C", 0.1667, 0.8333, 0.4341], ["C", 0.0, 0.0, 0.4341], ["C", 0.1667, 0.3333, 0.4341], ["C", 0.3333, 0.6667, 0.4341], ["C", 0.3333, 0.1667, 0.4341], ["C", 0.5, 0.5, 0.4341], ["C", 0.6667, 0.8333, 0.4341], ["C", 0.5, 1.0, 0.4341], ["C", 0.6667, 0.3333, 0.4341], ["C", 0.8333, 0.6667, 0.4341], ["C", 0.8333, 0.1667, 0.4341], ["Si", 1.0, 0.5, 0.3913], ["Si", 0.1667, 0.8333, 0.3913], ["Si", 0.0, 0.0, 0.3913], ["Si", 0.1667, 0.3333, 0.3913], ["Si", 0.3333, 0.6667, 0.3913], ["Si", 0.3333, 0.1667, 0.3913], ["Si", 0.5, 0.5, 0.3913], ["Si", 0.6667, 0.8333, 0.3913], ["Si", 0.5, 1.0, 0.3913], ["Si", 0.6667, 0.3333, 0.3913], ["Si", 0.8333, 0.6667, 0.3913], ["Si", 0.8333, 0.1667, 0.3913], ["C", 0.1667, 0.6667, 0.3771], ["C", 0.3333, 0.0, 0.3771], ["C", 0.1667, 0.1667, 0.3771], ["C", 0.3333, 0.5, 0.3771], ["C", 0.5, 0.8333, 0.3771], ["C", 0.5, 0.3333, 0.3771], ["C", 0.6667, 0.6667, 0.3771], ["C", 0.8333, 0.0, 0.3771], ["C", 0.6667, 0.1667, 0.3771], ["C", 0.8333, 0.5, 0.3771], ["C", 0.0, 0.8333, 0.3771], ["C", 0.0, 0.3333, 0.3771], ["H", 0.1667, 0.6667, 0.3529], ["H", 0.3333, 0.0, 0.3529], ["H", 0.1667, 0.1667, 0.3529], ["H", 0.3333, 0.5, 0.3529], ["H", 0.5, 0.8333, 0.3529], ["H", 0.5, 0.3333, 0.3529], ["H", 0.6667, 0.6667, 0.3529], ["H", 0.8333, 0.0, 0.3529], ["H", 0.6667, 0.1667, 0.3529], ["H", 0.8333, 0.5, 0.3529], ["H", 0.0, 0.8333, 0.3529], ["H", 0.0, 0.3333, 0.3529], ["Si", 0.9963, 0.4955, 0.0003], ["Si", 0.1672, 0.8298, 0.0004], ["Si", 0.002, 0.0, 0.0015], ["Si", 0.1684, 0.3336, 0.9985], ["Si", 0.3343, 0.668, 0.9996], ["Si", 0.3312, 0.1641, 0.9998], ["Si", 0.5063, 0.5003, 0.9998], ["Si", 0.6623, 0.8312, 0.0005], ["Si", 0.5021, 0.0023, 0.0002], ["Si", 0.6678, 0.3308, 0.001], ["Si", 0.8357, 0.6691, 0.0005], ["Si", 0.834, 0.1663, 0.0005], ["C", 0.1651, 0.6626, 0.014], ["C", 0.3326, 0.9984, 0.014], ["C", 0.1669, 0.1673, 0.0144], ["C", 0.3374, 0.5015, 0.0127], ["C", 0.4984, 0.8329, 0.0144], ["C", 0.5001, 0.3311, 0.0139], ["C", 0.6679, 0.6675, 0.0143], ["C", 0.8328, 0.9984, 0.0142], ["C", 0.669, 0.1669, 0.0148], ["C", 0.8332, 0.5, 0.0145], ["C", 0.0027, 0.8336, 0.0144], ["C", 0.0008, 0.3323, 0.0138], ["Si", 0.1663, 0.6658, 0.0568], ["Si", 0.3329, 0.9996, 0.0566], ["Si", 0.1667, 0.167, 0.0568], ["Si", 0.3344, 0.5004, 0.0562], ["Si", 0.4994, 0.8329, 0.0568], ["Si", 0.4997, 0.3327, 0.0567], ["Si", 0.6664, 0.6666, 0.0569], ["Si", 0.8331, 0.9998, 0.0569], ["Si", 0.6672, 0.1668, 0.0571], ["Si", 0.8334, 0.5, 0.0569], ["Si", 0.0006, 0.8333, 0.057], ["Si", 0.0001, 0.333, 0.0566], ["C", 0.1667, 0.5, 0.0709], ["C", 0.3333, 0.8333, 0.0709], ["C", 0.1667, 1.0, 0.0709], ["C", 0.3333, 0.3333, 0.0709], ["C", 0.5, 0.6667, 0.0709], ["C", 0.5, 0.1667, 0.0709], ["C", 0.6667, 0.5, 0.0709], ["C", 0.8333, 0.8333, 0.0709], ["C", 0.6667, 1.0, 0.0709], ["C", 0.8333, 0.3333, 0.0709], ["C", 0.0, 0.6667, 0.0709], ["C", 0.0, 0.1667, 0.0709], ["Si", 0.1667, 0.5, 0.1137], ["Si", 0.3333, 0.8333, 0.1137], ["Si", 0.1667, 1.0, 0.1137], ["Si", 0.3333, 0.3333, 0.1137], ["Si", 0.5, 0.6667, 0.1137], ["Si", 0.5, 0.1667, 0.1137], ["Si", 0.6667, 0.5, 0.1137], ["Si", 0.8333, 0.8333, 0.1137], ["Si", 0.6667, 1.0, 0.1137], ["Si", 0.8333, 0.3333, 0.1137], ["Si", 0.0, 0.6667, 0.1137], ["Si", 0.0, 0.1667, 0.1137], ["C", 0.1667, 0.6667, 0.1279], ["C", 0.3333, 0.0, 0.1279], ["C", 0.1667, 0.1667, 0.1279], ["C", 0.3333, 0.5, 0.1279], ["C", 0.5, 0.8333, 0.1279], ["C", 0.5, 0.3333, 0.1279], ["C", 0.6667, 0.6667, 0.1279], ["C", 0.8333, 0.0, 0.1279], ["C", 0.6667, 0.1667, 0.1279], ["C", 0.8333, 0.5, 0.1279], ["C", 0.0, 0.8333, 0.1279], ["C", 0.0, 0.3333, 0.1279], ["Si", 0.1667, 0.6667, 0.1705], ["Si", 0.3333, 0.0, 0.1705], ["Si", 0.1667, 0.1667, 0.1705], ["Si", 0.3333, 0.5, 0.1705], ["Si", 0.5, 0.8333, 0.1705], ["Si", 0.5, 0.3333, 0.1705], ["Si", 0.6667, 0.6667, 0.1705], ["Si", 0.8333, 0.0, 0.1705], ["Si", 0.6667, 0.1667, 0.1705], ["Si", 0.8333, 0.5, 0.1705], ["Si", 0.0, 0.8333, 0.1705], ["Si", 0.0, 0.3333, 0.1705], ["C", 1.0, 0.5, 0.1846], ["C", 0.1667, 0.8333, 0.1846], ["C", 0.0, 0.0, 0.1846], ["C", 0.1667, 0.3333, 0.1846], ["C", 0.3333, 0.6667, 0.1846], ["C", 0.3333, 0.1667, 0.1846], ["C", 0.5, 0.5, 0.1846], ["C", 0.6667, 0.8333, 0.1846], ["C", 0.5, 1.0, 0.1846], ["C", 0.6667, 0.3333, 0.1846], ["C", 0.8333, 0.6667, 0.1846], ["C", 0.8333, 0.1667, 0.1846], ["Si", 1.0, 0.5, 0.2274], ["Si", 0.1667, 0.8333, 0.2274], ["Si", 0.0, 0.0, 0.2274], ["Si", 0.1667, 0.3333, 0.2274], ["Si", 0.3333, 0.6667, 0.2274], ["Si", 0.3333, 0.1667, 0.2274], ["Si", 0.5, 0.5, 0.2274], ["Si", 0.6667, 0.8333, 0.2274], ["Si", 0.5, 1.0, 0.2274], ["Si", 0.6667, 0.3333, 0.2274], ["Si", 0.8333, 0.6667, 0.2274], ["Si", 0.8333, 0.1667, 0.2274], ["C", 0.1667, 0.6667, 0.2416], ["C", 0.3333, 0.0, 0.2416], ["C", 0.1667, 0.1667, 0.2416], ["C", 0.3333, 0.5, 0.2416], ["C", 0.5, 0.8333, 0.2416], ["C", 0.5, 0.3333, 0.2416], ["C", 0.6667, 0.6667, 0.2416], ["C", 0.8333, 0.0, 0.2416], ["C", 0.6667, 0.1667, 0.2416], ["C", 0.8333, 0.5, 0.2416], ["C", 0.0, 0.8333, 0.2416], ["C", 0.0, 0.3333, 0.2416], ["H", 0.1667, 0.6667, 0.2658], ["H", 0.3333, 0.0, 0.2658], ["H", 0.1667, 0.1667, 0.2658], ["H", 0.3333, 0.5, 0.2658], ["H", 0.5, 0.8333, 0.2658], ["H", 0.5, 0.3333, 0.2658], ["H", 0.6667, 0.6667, 0.2658], ["H", 0.8333, 0.0, 0.2658], ["H", 0.6667, 0.1667, 0.2658], ["H", 0.8333, 0.5, 0.2658], ["H", 0.0, 0.8333, 0.2658], ["H", 0.0, 0.3333, 0.2658], ["O", 0.7934, 0.5149, 0.7157], ["O", 0.7827, 0.4846, 0.9113], ["Ga", 0.4731, 0.0277, 0.7955], ["Ga", 0.1926, 0.6057, 0.7445], ["O", 0.8549, 0.1823, 0.6544], ["Ga", 0.6997, 0.9842, 0.8824], ["O", 0.1786, 0.339, 0.9623], ["Lu", 0.607, 0.848, 0.7407], ["O", 0.3601, 0.4783, 0.8939], ["O", 0.3053, 0.3569, 0.79], ["O", 0.5474, 0.4108, 0.7492], ["Lu", 0.6888, 0.1145, 0.6857], ["O", 0.3532, 0.6175, 0.844], ["O", 0.0077, 0.4988, 0.6563], ["O", 0.8231, 0.2522, 0.7761], ["O", 0.9917, 0.4903, 0.9624], ["O", 0.9964, 0.9974, 0.6568], ["O", 0.5943, 0.9675, 0.7766], ["O", 0.5118, 0.0132, 0.9643], ["Lu", 0.5124, 0.3736, 0.7991], ["O", 0.219, 0.5078, 0.706], ["O", 0.0877, 0.637, 0.7766], ["O", 0.584, 0.1152, 0.8296], ["O", 0.1877, 0.1653, 0.9051], ["O", 0.3859, 0.6501, 0.7548], ["Ga", 0.4189, 0.1985, 0.7329], ["O", 0.0228, 0.8186, 0.9006], ["Ga", 0.1219, 0.8723, 0.7374], ["Ga", 0.1825, 0.8174, 0.8826], ["Lu", 0.758, 0.0865, 0.8124], ["O", 0.6638, 0.6417, 0.8623], ["O", 0.4671, 0.2908, 0.9005], ["O", 0.8226, 0.6667, 0.6573], ["Ga", 0.7194, 0.7367, 0.8246], ["O", 0.8419, 0.9923, 0.9094], ["O", 0.1231, 0.1957, 0.7273], ["O", 0.4341, 0.2745, 0.8413], ["Lu", 0.336, 0.909, 0.6831], ["Lu", 0.7243, 0.3326, 0.7456], ["O", 0.6589, 0.8391, 0.9633], ["O", 0.3336, 0.8412, 0.8], ["Lu", 0.8186, 0.8537, 0.6862], ["Lu", 0.8029, 0.2935, 0.9271], ["O", 0.9869, 0.1277, 0.7944], ["Ga", 0.3429, 0.3118, 0.8721], ["Ga", 0.1471, 0.6423, 0.9452], ["O", 0.337, 0.1457, 0.6555], ["O", 0.4961, 0.5086, 0.6559], ["Ga", 0.8285, 0.9865, 0.9493], ["Lu", 0.7445, 0.6339, 0.752], ["Ga", 0.491, 0.6415, 0.8728], ["Lu", 0.442, 0.7202, 0.8028], ["Lu", 0.4674, 0.1228, 0.8714], ["Lu", 0.4478, 0.8722, 0.9292], ["Lu", 0.1852, 0.1585, 0.6837], ["Lu", 0.8605, 0.6438, 0.8779], ["Ga", 0.1377, 0.3067, 0.8105], ["O", 0.8347, 0.1587, 0.9627], ["Lu", 0.0132, 0.1748, 0.8858], ["O", 0.9508, 0.8053, 0.7167], ["Ga", 0.6992, 0.5051, 0.9458], ["O", 0.6294, 0.6776, 0.7136], ["O", 0.1627, 0.8152, 0.9627], ["O", 0.4893, 0.8648, 0.7044], ["O", 0.8034, 0.8607, 0.7653], ["O", 0.6403, 0.8535, 0.8269], ["O", 0.1741, 0.2966, 0.8516], ["O", 0.5145, 0.0139, 0.6533], ["O", 0.3268, 0.6809, 0.962], ["O", 0.3188, 0.1605, 0.963], ["O", 0.2658, 0.027, 0.7159], ["Ga", 0.9644, 0.946, 0.7891], ["O", 0.9949, 0.9942, 0.9639], ["O", 0.6795, 0.3371, 0.9637], ["O", 0.0424, 0.6434, 0.855], ["O", 0.327, 0.7012, 0.6536], ["O", 0.2614, 0.9396, 0.8502], ["O", 0.4703, 0.1697, 0.7726], ["O", 0.144, 0.817, 0.6557], ["O", 0.9182, 0.8166, 0.8223], ["O", 0.7915, 0.4842, 0.7836], ["O", 0.3823, 0.3214, 0.7061], ["O", 0.9871, 0.3488, 0.8987], ["Lu", 0.1413, 0.5056, 0.8665], ["O", 0.0362, 0.4032, 0.8224], ["Lu", 0.5992, 0.4272, 0.6868], ["Lu", 0.9749, 0.6438, 0.6864], ["O", 0.6501, 0.8232, 0.6554], ["O", 0.5277, 0.4967, 0.9619], ["O", 0.8944, 0.3069, 0.7104], ["O", 0.5708, 0.2017, 0.7112], ["O", 0.6384, 0.1036, 0.9007], ["Lu", 0.4441, 0.6525, 0.6835], ["Ga", 0.0475, 0.3813, 0.6819], ["Ga", 0.9605, 0.4474, 0.7886], ["O", 0.2075, 0.675, 0.9057], ["O", 0.1014, 0.4095, 0.761], ["O", 0.6021, 0.6096, 0.7952], ["O", 0.835, 0.6699, 0.9637], ["O", 0.5431, 0.8107, 0.8927], ["O", 0.1666, 0.7367, 0.719], ["Lu", 0.301, 0.4061, 0.7427], ["O", 0.7857, 0.0095, 0.7131], ["Lu", 0.3434, 0.3439, 0.9347], ["O", 0.6744, 0.3309, 0.6558], ["Lu", 0.9383, 0.1808, 0.7444], ["Lu", 0.1256, 0.7915, 0.8143], ["Lu", 0.1613, 0.9877, 0.9328], ["O", 0.1561, 0.3233, 0.6572], ["O", 0.1174, 0.926, 0.7762], ["O", 0.8402, 0.0861, 0.855], ["O", 0.3294, 0.9626, 0.9084]]}, "definitions": "The barrier for holes is the channel's valence edge less the insulator's, and that for electrons is the insulator's conduction edge less the channel's. By our own rule, the glass's valence edge passes over one filled level for every 20 anions, which in oxides usually puts it 0.2 to 0.7 eV under the highest, and with nitrogen can put it further. Its conduction edge passes over up to as many empty levels that are spread over fewer than ten atoms.", "run_times": ["r²SCAN and HSE06 on the channel's crystal (8 atoms): 8 s on 16 vCPUs (Intel Xeon).", "melt, quench and vibrations of the glass with PET-MAD, 6 runs (105 atoms): 1,722 to 3,261 s each on 4 vCPUs (AMD EPYC).", "r²SCAN relaxation of the glass in the DFT code, 6 runs (105 atoms): 235 to 914 s each on 16 vCPUs (Intel Xeon).", "levels of the glass in the DFT code, once with HSE06 and twice with dielectric-dependent PBE0, 6 runs (105 atoms): 415 to 1,125 s each on 16 vCPUs (AMD EPYC, Intel Xeon).", "melt and quench of the insulator on the channel with PET-MAD, 10 runs (280 atoms): 706 to 1,774 s each on 16 vCPUs (AMD EPYC, Intel Xeon).", "r²SCAN relaxation of the stack in the DFT code, 10 runs (376 atoms): 276 to 804 s each on 16 vCPUs (Intel Xeon)."]}